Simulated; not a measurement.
{"step": "Sc(Me-amd)(Cp)* → Sc(Cp)* + Me-amd*", "abbreviations": {"Me-amd": "N,N'-dimethylacetamidinate, C4H9N2", "Cp": "cyclopentadienyl, C5H5"}, "face": "ScSi(010)", "about": "Part of a network of reactions for the thermal atomic layer deposition of ScSi on itself. The slab was cut from the crystal at rev-vdW-DF2's lattice (a = 3.975, b = 9.870, c = 3.658 Å), and is 7.6 Å thick, with its lowest 50% of atoms held and Sc and Si outermost. In rev-vdW-DF2 it had the lowest surface energy of 26 endings of 9 low-index faces that aren't polar, each in its smallest cell, at chemical potentials midway between those of the film's equilibria with its two neighbouring solids. In rev-vdW-DF2's tests of this slab with Cl, CO and an adatom, a finer k-mesh than the energies' moved an energy of adsorption by up to 0.01 eV (0.6%), a wider cell (where the site was the same) by 0.007 eV (0.3%), and more held layers by 0.02 eV (1.1%), where the percentages are of those energies' mean size. Its low work function can bring the program's warning of density in the vacuum, but 7.5 Å more vacuum moved the energies of HN(CH₃)₂, CH₃ and Br by at most 0.001 eV (0.1% of their binding).", "method": "Plane-wave PAW DFT in our DFT code. rev-vdW-DF2 made the structures and vibrations, from starts that learned potentials proposed, and r²SCAN+rVV10, optB88-vdW and RPBE are single points on those structures. optB88-vdW is close kin to rev-vdW-DF2, so their agreement shows little, and RPBE has no dispersion, so it binds large fragments too weakly. A star marks what is adsorbed. Each fragment is alone in its cell on a clean face, where a film that grows is crowded and rough. Energies are electronic, with no zero-point energy unless they say so. The slab is Sc44Si44, with its lowest 44 atoms held, in a cell of 1.60 nm² by 25 Å, with a dipole correction. Its k-mesh is 2×2 shifted for structures and 2×2 shifted for energies, which are extrapolated from a Gaussian smearing of 0.2 eV. Each energy had a search for lower electronic states. rev-vdW-DF2's also tested for a magnet, and the other methods have spin only where it found one. Wavenumbers are with the slab held still, so by the reduced mass the stretch of a bond to one of its atoms is too low, by up to about half where that atom is much the lighter. Reactants and products are each at their lowest found, and apart, from runs that aren't among those timed here. Atoms count as bonded within 1.22 times the sum of their covalent radii plus 0.1 Å, and hollows of different stacking aren't told apart.", "search": "The learned potential PET-MAD began 32 scans, and refined the lowest, which it also tried at 24 other places. Another learned potential climbed from 32 copies of the lowest tops. DFT tried 3 of the lowest paths, and a lower one may exist. Moves between sites and conformers are taken to be faster than the step. One calculator jumped between all these structures, which is the likely cause of any warning on its trajectory's energy.", "known_errors": ["Against 15 barriers of small molecules on Ru, Rh, Ir and NiAl, derived from measurements (three are those of functionals that match molecular beams, one of them RPBE), the mean absolute error was 0.41 eV (46% of the mean size) in rev-vdW-DF2, 0.50 (55%) in r²SCAN+rVV10, 0.35 (39%) in optB88-vdW and 0.16 (18%) in RPBE. On average rev-vdW-DF2 put the 7 from the gas 0.56 eV (77%) too low, the 5 splittings on the surface 0.29 eV (31%) too low and the 3 recombinations 0.28 eV (22%) too high. In rev-vdW-DF2, 29 differences between them of over 0.2 eV (0.87 on average) were 58% off, and 86% had the right sign. So rev-vdW-DF2 missed our pass mark (0.2 eV and 25%, with differences under 50% off and 85% right in sign). RPBE met it. Trends between faces are barely tested. No measured case had a halogen, a precursor or a large ligand, or was on Mo or a silicide.", "In all 26 whole reactions that were checked against tabulated enthalpies (of metal halides, carbonyls and RuO₄), all four methods put the way from the gaseous precursor to the film too far uphill, by a mean 1.6 to 1.9 eV a molecule (47% to 57% of the mean size). Their spread doesn't show this error, and how it's shared among the steps is unknown.", "A random 162 steps were searched again on PET-MAD alone, about three times as hard and from another seed. In rev-vdW-DF2 its top was over 0.1 eV lower (about 14% of a typical barrier) in 24, and that much higher in 11. Only 10 of the lower ones were converged saddles that lead to the products, and those were at most 0.5 eV lower.", "As a test of the program alone, VASP made r²SCAN+rVV10 single points on the same structures for 1099 steps of smaller fragments without spin. Its barriers differed from our DFT code's by a mean 0.004 eV (0.6% of their mean size), and by at most 0.03."], "outcome": "The top is a saddle that was converged on DFT's forces, with a negative curvature along its mode. DFT relaxations from its two sides gave the structures before and after it. Those could stop at 0.05 eV/Å, so either may be a shelf and no true minimum.", "top_above_the_reactants_eV": {"r²SCAN+rVV10": 1.85, "optB88-vdW": 1.93, "RPBE": 1.54}, "reaction_energy_eV": {"rev-vdW-DF2": 1.4, "r²SCAN+rVV10": 1.28, "optB88-vdW": 1.4, "RPBE": 0.91, "range": "0.49 eV, 39% of their mean size (0.12 eV without RPBE)", "signs": "agree"}, "rates": {"about": "By transition-state theory, at kT/h over the highest in free energy of the top and the two sides, with no tunnelling, diffusion or count of equivalent paths. Where two fragments meet, a constant is per site, and is to be multiplied by both coverages. The adsorbate's atoms vibrate harmonically on a rigid slab, with imaginary modes and those under 50 cm⁻¹ raised to that, which understates the entropy of what is loosely bound.", "°C": [200, 300, 400], "forward": {"rev-vdW-DF2_zero_point_change_to_the_top_eV": 0.03, "rev-vdW-DF2_prefactor_over_the_top_at_300_°C_per_s": "1.7e+13", "log10_rate_constant_per_s": {"rev-vdW-DF2": [-8.2, -4.5, -1.8], "r²SCAN+rVV10": [-6.8, -3.3, -0.8], "optB88-vdW": [-7.7, -4.0, -1.5], "RPBE": [-3.5, -0.6, 1.5], "range": [4.7, 3.9, 3.3], "range_without_RPBE": [1.4, 1.2, 1.0]}}, "backward": {"rev-vdW-DF2_zero_point_change_to_the_top_eV": 0.03, "rev-vdW-DF2_prefactor_over_the_top_at_300_°C_per_s": "2.6e+12", "log10_rate_constant_per_s": {"rev-vdW-DF2": [5.9, 7.0, 7.8], "r²SCAN+rVV10": [5.9, 7.1, 7.9], "optB88-vdW": [6.3, 7.4, 8.1], "RPBE": [5.3, 6.6, 7.4], "range": [1.0, 0.8, 0.7], "range_without_RPBE": [0.4, 0.4, 0.3]}}}, "in_rev-vdW-DF2": {"apart": {"Sc(Me-amd)(Cp)*": "Sc to 4 Sc and 1 Si; N to 1 Sc (×2)", "Sc(Cp)*": "Sc to 4 Sc and 1 Si; C to 1 Sc (×2); H to 1 Sc (×2)", "Me-amd*": "N to 1 Sc (×2)"}, "along_the_path": {"before": {"eV_against_the_top_on_the_structures_mesh": -1.7, "parting_Sc1–N6_Å": 2.32, "bonded": "Sc to 4 Sc and 1 Si; N to 1 Sc (×2)"}, "top": {"eV_against_the_top_on_the_structures_mesh": 0.0, "parting_Sc1–N6_Å": 4.1, "bonded": "Sc to 2 Sc and 2 Si; N to 1 Sc (×2)"}, "after": {"eV_against_the_top_on_the_structures_mesh": -0.54, "parting_Sc1–N6_Å": 5.75, "bonded": "Sc to 4 Sc and 1 Si; N to 1 Sc (×2); C to 1 Sc"}}, "at_the_top": {"bonds_to_the_slab_Å": {"Sc1–Si(s)": [2.87, 3.05], "Sc1–Sc(s)": [2.9, 2.99], "N6–Sc(s)": [2.18], "N12–Sc(s)": [2.2]}, "own_bonds_Å": {"C2–N6": 1.46, "N6–C7": 1.34, "C7–C8": 1.51, "C7–N12": 1.34, "N12–C13": 1.46, "Sc1–C17": 2.47, "Sc1–C19": 2.47, "C17–C19": 1.42, "Sc1–C21": 2.47, "C19–C21": 1.42, "Sc1–C23": 2.48, "C21–C23": 1.42, "Sc1–C25": 2.48, "C17–C25": 1.43, "C23–C25": 1.42}, "bader_charge_e": -0.49, "bader_charges_e": {"Sc1": 1.06, "C2": 0.31, "N6": -1.2, "C7": 1.02, "C8": 0.0, "N12": -1.19, "C13": 0.31, "C17": -0.17, "C19": -0.16, "C21": -0.17, "C23": -0.17, "C25": -0.24}, "work_function_eV": {"clean": 2.94, "with_it": 2.84}, "d_band_centre_of_the_bonded_atoms_when_clean_eV": 1.38, "moment_of_the_cell_μB": 2.16, "largest_move_of_a_slab_atom_Å": 0.22, "wavenumbers_cm-1": "28i 26 44 50 63 75 95 100 108 127 134 141 183 193 253 262 271 286 290 325 332 422 508 562 589 595 604 729 736 754 806 818 824 841 846 946 993 996 998 1019 1045 1047 1061 1072 1096 1106 1125 1145 1242 1342 1343 1346 1376 1384 1403 1407 1412 1413 1414 1428 1454 1459 1484 1498 2836 2859 2895 2905 2926 2934 2935 3019 3027 3059 3109 3125 3138 3148", "structure_Å": "Sc1 0.00 0.00 2.04; C2 1.75 4.26 3.00; H3 1.15 4.88 2.29; H4 1.01 3.82 3.70; H5 2.39 4.97 3.55; N6 2.49 3.25 2.24; C7 3.32 2.44 2.90; C8 3.56 2.67 4.38; H9 2.65 3.01 4.89; H10 4.32 3.46 4.52; H11 3.92 1.77 4.89; N12 3.99 1.47 2.26; C13 4.95 0.67 3.01; H14 4.50 0.08 3.83; H15 5.78 1.27 3.43; H16 5.43 -0.06 2.33; C17 -0.31 -1.91 3.58; H18 -1.22 -2.51 3.51; C19 -0.13 -0.76 4.39; H20 -0.87 -0.32 5.06; C21 1.20 -0.29 4.18; H22 1.64 0.58 4.66; C23 1.84 -1.15 3.25; H24 2.86 -1.09 2.90; C25 0.90 -2.15 2.87; H26 1.12 -3.03 2.25; Si(s) 1.52 1.13 -0.35; Si(s) -1.32 -0.92 -0.34; Sc(s) -1.14 1.82 -0.04; Sc(s) 1.33 -1.58 0.00; Sc(s) 1.94 3.79 0.20; Sc(s) 4.20 0.74 0.20"}}, "notes": ["Whatever has over nine atoms other than H is in a wider cell than the rest. Each energy is taken against its own cell's clean slab."], "run_times": ["a search for a fragment's poses with the learned potential PET-MAD (114 atoms): 752 s on 16 vCPUs (AMD EPYC).", "a search for a step's saddles with the learned potential PET-MAD (114 atoms): 2,591 s on 16 vCPUs (Intel Xeon).", "rev-vdW-DF2 search for a saddle and its ends in our DFT code, with the learned potential PET-MAD choosing the steps, 2 runs (114 atoms): 486 to 3,664 s each on 16 vCPUs (AMD EPYC).", "rev-vdW-DF2 relaxation of a slab in our DFT code (88 atoms): 95 s on 16 vCPUs (Intel Xeon).", "rev-vdW-DF2 single point on a slab in our DFT code, with a search for lower electronic states, 3 runs (88 to 114 atoms): 84 to 313 s each on 16 vCPUs (AMD EPYC, Intel Xeon).", "r²SCAN+rVV10 single point on a slab in our DFT code, with a search for lower electronic states, 2 runs (88 to 114 atoms): 126 to 249 s each on 16 vCPUs (AMD EPYC).", "optB88-vdW single point on a slab in our DFT code, with a search for lower electronic states, 2 runs (88 to 114 atoms): 48 to 201 s each on 16 vCPUs (AMD EPYC, Intel Xeon).", "RPBE single point on a slab in our DFT code, with a search for lower electronic states, 2 runs (88 to 114 atoms): 42 to 461 s each on 16 vCPUs (AMD EPYC, Intel Xeon).", "searches for saddles and their ends with a learned potential, and not DFT (114 atoms): 40 s on one shared H100.", "rev-vdW-DF2 force constants of an adsorbate by finite differences in our DFT code, 5 runs (114 atoms): 1,364 to 2,908 s each on 16 vCPUs (AMD EPYC, Intel Xeon)."]}